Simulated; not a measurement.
{"formula": "CuGa0.733Rh0.267O2", "space_group": "R-3m", "property": "random alloy", "of": {"alloy": "CuGa1-xRhxO2", "x": 0.267}, "method": {"name": "r²SCAN on a special quasirandom cell of 120 atoms, at 0 K and without the entropy of mixing; the gap is HSE06's without spin–orbit coupling, self-consistent on one k-point, plus what a dense mesh adds in the end members, and with degenerate band edges averaged", "program": "The DFT code, and icet 4.0 for the arrangement", "known_error": "In our tests on 13 compounds of Ru, Rh or Os without moments, to which it gave under 2.3 eV, HSE06's gap was always wider than the measured one, by 0.35 eV on average; in 15 alloys, mostly of tetrahedral semiconductors, its bowing was 0.2 eV off on average."}, "notes": ["The distances are means over each shared site's 6 nearest atoms.", "The formation energy is relative to fcc Cu, α-Ga, fcc Rh and O₂ molecules.", "r²SCAN binds monovalent Cu in oxides too weakly against divalent Cu and the metal, by about 0.1 eV for each Cu atom in our test against measurement. So it makes Cu₂O unstable against CuO and Cu, though the real one is stable.", "Coordinates of k are in the reciprocal axes of the conventional cell."], "structure": {"cell": {"a": 2.999, "c": 17.105}, "sites": [["Cu", "3a", 0, 0, 0], [{"Ga": 0.733, "Rh": 0.267}, "3b", 0, 0, 0.5], ["O", "6c", 0, 0, 0.1077]], "relaxed_in": "r²SCAN", "starting_structure": "one between the relaxed CuGaO2 and CuRhO2, both begun in the structure of CuGaO2, which is a calculated one from the Materials Project"}, "values": {"band_gap_eV": 2.7, "band_gap_with_spin_orbit_eV": 2.69, "gap_type": "indirect", "valence_top_at": "zone-boundary point k = (0, 0.5, 1)", "conduction_bottom_at": "Γ", "least_direct_gap_at_the_points_calculated_eV": 3.72, "bowing_at_this_x_eV": 0.97, "end_members_gaps_in_this_structure_eV": {"CuGaO2": 2.44, "CuRhO2": 2.25}, "mixing_energy_meV_per_atom": -7.9, "interaction_parameter_eV_per_shared_site": -0.161, "formation_energy_eV_per_atom": -1.328, "density_g_per_cm3": 6.51, "volume_Å3_per_atom": 11.1, "volume_above_vegards_law_percent": 0.0, "mean_nearest_neighbour_distances_Å": {"Ga–O": 1.99, "Rh–O": 2.04}}, "ground_state": {"method": "r²SCAN", "program": "dft", "energy_above_hull_meV_per_atom": 0}, "notes_on_the_results": {"notes": ["The bowing is of the gap from zone-boundary point k = (0, 0.5, 1) to Γ, which is 2.50 eV in CuGaO2 and 3.96 in CuRhO2.", "The structure is the supercell's average, in CuGaO2's symmetry, and the atoms lie up to 0.08 Å from its sites. A learned potential took the relaxation's first steps, and DFT finished it."]}, "run_times": {"this_property": ["The learned potential PET-MAD, first guess at the structure, which DFT may not use, 2 runs (4 atoms): 8 to 10 s each on 4 vCPUs (AMD EPYC).", "r²SCAN single point, 2 runs (4 atoms): 4 s (256 k-points, spin-polarised) and 4 s (1,323 k-points) on 4 vCPUs (AMD EPYC).", "r²SCAN relaxation (4 atoms, 256 k-points, 5 steps): 4 s on 4 vCPUs (AMD EPYC).", "r²SCAN single point with band energies, 2 runs (4 atoms, 256 k-points): 3 s (bands at 25 k-points) and 4 s (bands at 155 k-points) on 4 vCPUs (AMD EPYC).", "r²SCAN single point, 7 runs: from 5 s (4 atoms, 200 k-points, light settings) to 12 s (4 atoms, 256 k-points, spin-polarised) on 4 vCPUs (Intel Xeon), summing to 57 s.", "r²SCAN relaxation (4 atoms, 256 k-points, 4 steps): 7 s on 4 vCPUs (Intel Xeon).", "r²SCAN relaxation (120 atoms, 2×2×2 k-mesh, 4 steps): 2.0 min on 16 vCPUs (Intel Xeon).", "r²SCAN single point with band energies, 5 runs (4 atoms): from 5 s (30 k-points, bands at 7 k-points) to 10 s (256 k-points, bands at 152 k-points) on 4 vCPUs (Intel Xeon), summing to 36 s.", "r²SCAN single point with band energies (120 atoms, 1 k-point, bands at 22 k-points): 4.3 min on 16 vCPUs (Intel Xeon).", "The learned potential PET-MAD, relaxations of the shaken end members, with the choice of their supercell (120 atoms): 90 s on 4 vCPUs (AMD EPYC).", "HSE06 single point with band energies, 4 runs (4 atoms, bands at 7 k-points): from 10 s (30 k-points) to 26 s (432 k-points) on 16 vCPUs (Intel Xeon), summing to 75 s.", "icet and the learned potential PET-MAD, search for a special quasirandom structure, and its relaxation to start DFT from (120 atoms): 41 s on 4 vCPUs (AMD EPYC).", "r²SCAN+SOC single point with band energies, 2 runs (4 atoms, 30 k-points, bands at 7 k-points): 9 to 12 s each on 4 vCPUs (Intel Xeon).", "HSE06 single point with unfolded bands (120 atoms, 1 k-point, bands at 5 k-points): 96 min on 16 vCPUs (Intel Xeon).", "Together these used 28 vCPU-hours.", "Its runs, timed or not, include those on its pure end members."]}}